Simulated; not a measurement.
{"formula": "LaTiIr2Zn", "space_group": "I-4m2", "property": "optical response and colour of a metal", "method": {"name": "r²SCAN", "program": "dft", "known_error": "In our tests on 21 metals, its reflectance near 633 nm missed the measured one by 4 percentage points in the median, but by 19 to 28 in copper, TiN and AuAl₂, and in an earlier test by 38 in VN."}, "notes": ["The spectrum is that of independent particles, without local fields or spin–orbit coupling. The free electrons' damping isn't calculated, but taken as 0.1 eV. The transitions between bands are smeared by 0.1 eV, and their lifetimes, which would smooth peaks and dips, are left out.", "A reflectance is a flat surface's at normal incidence, and the colour is that of its mirror reflection in daylight. They and ε are means over polarisations. The film is free-standing and has that mean ε, and the sunlight is AM1.5G. The sphere is far smaller than the wavelength, and a value for a range is a mean over photon energy. The dip is the lowest clear local minimum from 390 to 750 nm, and its place is only rough.", "r²SCAN misplaces the f levels of La, so the transitions from or to them are unreliable.", "The lowest plasmon is taken as the first energy at which ε₁ rises through zero with an ε₂ under 2, or under 5 if that zero is sharp. The strongest peak of energy loss can lie far higher. Over 8 eV ε₁ often grazes zero, so the plasmon can be many eV wide, and another zero could have counted. Its energy hasn't been tested against measurement."], "structure": {"cell": {"a": 4.093, "c": 11.46}, "sites": [["La", "2a", 0, 0, 0], ["Ti", "2c", 0, 0.5, 0.25], ["Ir", "4e", 0, 0, 0.3856], ["Zn", "2d", 0, 0.5, 0.75]], "relaxed_in": "r²SCAN", "starting_structure": "a calculated one from the Alexandria database"}, "values": {"unscreened_plasma_energy_of_free_electrons_eV": 3.2, "least_unscreened_plasma_energy_over_polarisations_eV": 3.08, "polarisation_of_plasmon_and_onset": "none, as they are those of the mean ε", "lowest_plasmon_eV": 11.7, "interband_onset_eV": null, "reflectance_percent": {"450 nm": 54, "550 nm": 52, "633 nm": 55, "650 nm": 53}, "permittivity_at_633_nm": {"ε1": 9.6, "ε2": 27}, "dip_in_reflectance": {"wavelength_nm": 520, "reflectance_percent": 51}, "interband_ε2": {"0.5 eV": 69, "0.75 eV": 51, "1 eV": 41, "1.25 eV": 28, "1.5 eV": 21, "2 eV": 28, "3 eV": 17, "5 eV": 8.6}, "colour_CIELAB": {"L*": 78, "a*": 3, "b*": 0, "C*": 3}, "sunlight_absorbed_by_an_opaque_piece_percent": 43, "daylight_through_a_10_nm_film_percent": 18, "width_of_hyperbolic_range_eV": 0.0, "absorption_of_a_small_sphere_in_water_um2_per_um3": {"400 to 700 nm": 11, "700 to 1350 nm": 5.0}, "mean_interband_ε2_from_800_to_2500_nm": 40}, "ground_state": {"method": "r²SCAN", "program": "dft", "energy_above_hull_meV_per_atom": 60, "magnetic_order": "none"}, "notes_on_the_results": {"notes": ["The free electrons' plasma energy is 3.20 eV (3.3 across c and 3.1 along c). The mean ε₁ first rises through zero at 0.32 eV, but with an ε₂ of 91 that is too damped to count as a plasmon. The lowest zero that is sharp, or has little loss, is the plasmon at 11.70 eV.", "Up to 8 eV, the mean ε₂ of the transitions between bands has local peaks of 70 at 0.5 eV and 28 at 2.0 eV. It is already over 1 at 0.3 eV, the lowest energy that is looked at, so no onset is given. A clear window, in which it stays under 1 just above the plasmon, is looked for only where the plasmon lies under 5 eV.", "At 633 nm, depending on the polarisation, it reflects 52% across c and 60% along c, a contrast of 9 points by the unrounded values.", "The absorption of a small sphere of it in water has no strong, clear peak between 0.5 and 5 eV, but rises to 61 μm² per μm³ by 5 eV. The sphere's plasmon needs ε₁ near −3.5 and a small ε₂.", "From 2.25 eV to 3.66 eV, ε₁ is negative for one polarisation and positive for another, and that is the widest of several such stretches. But to count as hyperbolic it has to be larger in size than ε₂ in both, and no such range is 0.05 eV wide. Within that stretch it comes nearest at 2.68 eV, where ε is 6.7 + 18i across c and −9.3 + 25i along c."]}, "run_times": {"this_property": ["r²SCAN single point with independent-particle optics (5 atoms, 800 k-points, 400-point k-mesh for the optics, 92 bands, k·p interpolation between the k-points): 68 s on 4 vCPUs (AMD EPYC)."]}}